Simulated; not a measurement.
{"formula": "ScAl3", "space_group": "P6_3/mmc", "property": "surface energy and work function", "of": {"face": "(1 0 -1 0)", "terminations": ["half a plane of Al, with Sc at 0.80 Å beneath it as cut", "half a plane of Al, with Sc2Al2 at 0.89 Å beneath it as cut"]}, "method": {"name": "r²SCAN on a slab", "program": "dft", "known_error": "In our r²SCAN tests, work functions were 0.2 eV too low on average and up to 0.7 (37 faces of 16 crystals), and five elements' mean surface energies within 21% of measurement; compounds' are untested."}, "notes": ["The surface stress is rough: in our test on one face of a metal, it went from 0.8 to 1.9 N/m with the mesh and the thickness.", "The cut leaves half of one plane on each side, and a face that ends in a whole plane can have very different values.", "The cut breaks 25.9 Sc–Al (2.87 to 2.92 Å) and 22.2 Al–Al (2.76 to 3.08 Å) bonds per nm², for the two new faces together.", "The slab's two sides differ, so its energy and stress are their means, and any pair of numbers is in the order of the terminations.", "The slab is bare and stoichiometric. A learned potential (PET-OMat) chose its cut and starting positions, from which r²SCAN relaxed it, with its middle held. A reconstruction may have been missed, and no other thickness was tried."], "values": {"mean_surface_energy_J_per_m2": 1.46, "work_function_eV": [4.17, 3.83], "mean_tensile_surface_stress_averaged_over_directions_N_per_m": 1.3, "outer_atoms_move_out_from_slab_middle_A": [{"Al": -0.02}, {"Al": -0.12}]}, "structure": {"cell": {"a": 5.834, "c": 9.281}, "sites": [["Sc", "2a", 0, 0, 0], ["Sc", "2c", "1/3", "2/3", 0.25], ["Al", "6g", 0.5, 0, 0], ["Al", "6h", 0.8242, 0.6484, 0.25]], "relaxed_in": "r²SCAN", "starting_structure": "a calculated one from the Alexandria database", "slab": {"atoms": 96, "thickness_A": 15.2, "surface_cell": {"a": 5.83, "b": 18.56, "gamma": 90.0}}}, "ground_state": {"method": "r²SCAN", "program": "dft", "energy_above_hull_meV_per_atom": 14, "magnetic_order": "none"}, "notes_on_the_results": {"notes": ["Another cut of this face gives 1.41 J/m², as the mean of its two sides.", "The remaining notes are on the crystal's structure and ground state.", "The crystal lies 14 meV per atom above another structure of this formula, one from the Materials Project in space group Pm-3m."]}, "run_times": {"this_property": ["The learned potential PET-OMat, first guess at the structure, which DFT may not use (16 atoms): 9 s on 4 vCPUs (AMD EPYC).", "The learned potential PET-OMat, screening and relaxations of candidate slabs, 3 runs (at most 112 atoms): from 63 s (1 face) to 3.3 min (12 faces) on 16 vCPUs (AMD EPYC), summing to 5.6 min.", "r²SCAN relaxation in a fixed cell, 5 runs (cell with vacuum): from 28 s (32 atoms, 49 k-points, 6 steps) to 2.6 min (96 atoms, 14 k-points, 5 steps) on 16 vCPUs (AMD EPYC), summing to 7.0 min.", "r²SCAN single point, 10 runs: from 7 s (16 atoms, 700 k-points) to 2.4 min (96 atoms, 30 k-points, cell with vacuum) on 16 vCPUs (AMD EPYC), summing to 9.4 min.", "Together these used 5.9 vCPU-hours.", "These runs were for 5 cuts of its faces together."]}}